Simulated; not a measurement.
{"formula": "Ag5In2Sn", "space_group": "I4/mmm", "property": "electric field gradients and quadrupole couplings", "method": {"name": "r²SCAN", "program": "dft", "known_error": "In our tests on 74 crystals, 83 quadrupole couplings of various elements lay typically 10% from the measured ones, and within 25% four times in five, though small ones can be far off."}, "notes": ["The gradients are for atoms at rest. Vzz is the tensor's principal value of largest size. A coupling is the size of eQVzz/h, for the isotope's tabulated quadrupole moment Q (Stone, IAEA, INDC(NDS)-0833, 2021). A site's number counts its element's sites in the structure's order.", "Spin–orbit coupling is left out, which can move the gradients at and beside In and Sn. In our tests it moved some heavy elements' by next to nothing, and Bi's in Bi₂Se₃ by over half.", "The remaining notes are on the crystal's structure and ground state.", "r²SCAN puts grey tin, the reference for Sn, about 0.1 eV per atom too far below white tin, the metal (against the real difference in Mehl et al., arXiv:2010.07168). So a metal's formation energy can be about 0.1 eV too high for each Sn atom, as our fit to measured intermetallics also finds, with a wide scatter. That changes its energy above the hull only where elemental Sn is a competing phase."], "caution": "Some of these results are doubtful; see the notes after them.", "structure": {"cell": {"a": 7.221, "c": 6.074}, "sites": [["Ag", "2a", 0, 0, 0], ["Ag", "8f", 0.25, 0.25, 0.25], ["In", "4c", 0, 0.5, 0], ["Sn", "2b", 0, 0, 0.5]], "relaxed_in": "r²SCAN", "starting_structure": "a calculated one from the Alexandria database"}, "values": {"sites": {"Ag1": {"Vzz_1e21_V_per_m2": -2.21, "asymmetry": 0.0}, "Ag2": {"Vzz_1e21_V_per_m2": -3.32, "asymmetry": 0.74}, "In": {"Vzz_1e21_V_per_m2": 4.49, "asymmetry": 0.71, "Vzz_axis": "at right angles to c", "isotope": "115In", "quadrupole_coupling_size_MHz": 83.7, "highest_NQR_line_MHz": 13.4}, "Sn": {"Vzz_1e21_V_per_m2": -7.85, "asymmetry": 0.0}}}, "ground_state": {"method": "r²SCAN", "program": "dft", "energy_above_hull_meV_per_atom": 96, "magnetic_order": "none"}, "notes_on_the_results": {"notes": ["By Löwdin's projections, In's p orbital along the axis of Vzz holds 0.75 electrons, and the two across it 0.86 each on average. These counts move charge from anions to cations, so they compare only between sites with like neighbours, and to about 0.03 electron. In our tests an imbalance of under 0.2 electron followed the gradient poorly.", "At Ag1, Ag2 and Sn, a coarser mesh of k-points may change the gradient by up to a quarter, or by 0.04 × 10²¹ V/m² where it is small."]}, "run_times": {"this_property": ["r²SCAN single point with electric field gradients (8 atoms, 14×14×14 k-mesh): 14 s on 16 vCPUs (AMD EPYC).", "r²SCAN single point with electric field gradients (8 atoms, 11×11×11 k-mesh): 23 s on 4 vCPUs (AMD EPYC).", "r²SCAN single point (8 atoms, 576 k-points): 19 s on 4 vCPUs (AMD EPYC).", "Together these used 6.5 vCPU-minutes."]}}